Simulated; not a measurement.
{"formula": "BaGeWO6", "space_group": "P-31c", "property": "band gap", "method": {"name": "HSE06, without phonons or spin–orbit coupling, but for the values that name the coupling", "program": "dft", "known_error": "In our tests on 25 oxides of early transition metals to which it gave 2 to 4 eV, HSE06 missed the measured gap, mostly an edge of absorption, by 0.4 eV on average, and was usually too wide."}, "notes": ["The change that spin–orbit coupling makes to the gap is from HSE06 made self-consistent with it."], "values": {"band_gap_eV": 3.84, "gap_type": "direct", "valence_top_at": "Γ", "conduction_bottom_at": "Γ", "least_direct_gap_eV": 3.84, "band_gap_with_spin_orbit_eV": 3.81, "least_direct_gap_with_spin_orbit_eV": 3.81}, "structure": {"cell": {"a": 5.139, "c": 11.452}, "sites": [["Ba", "2b", 0, 0, 0], ["Ge", "2c", "1/3", "2/3", 0.25], ["W", "2d", "2/3", "1/3", 0.25], ["O", "12i", 0.0031, 0.3982, 0.1556]], "relaxed_in": "r²SCAN", "starting_structure": "a calculated one from the Alexandria database"}, "ground_state": {"method": "r²SCAN", "program": "dft", "energy_above_hull_meV_per_atom": 82, "band_gap_eV": 2.79, "band_gap_with_spin_orbit_eV": 2.76, "magnetic_order": "none"}, "run_times": {"this_property": ["HSE06 single point with band energies (18 atoms, 48 k-points, bands at 2 k-points): 29 s on 16 vCPUs (AMD EPYC).", "HSE06 single point (18 atoms, 32 k-points): 12 s on 16 vCPUs (AMD EPYC).", "HSE06+SOC single point (18 atoms, 32 k-points): 1.9 min on 16 vCPUs (AMD EPYC).", "Together these used 42 vCPU-minutes."]}}